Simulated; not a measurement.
{"formula": "HfZrO4", "space_group": "P2_1", "property": "a dopant's or impurity's charge states, levels and formation energy", "of": {"defect": "Ce on Zr's site"}, "series": ["Guests on Zr's site in HfZrO4 (P2_1)", "Ce on Zr's site in different crystals"], "results": {"r²SCAN": {"method": {"name": "r²SCAN supercell at one k-point, searched from several starting structures in PBEsol, corrected for its size, and set against HSE06's band edges, with the energies of the states that are stable or nearly so from a larger supercell of 192 atoms", "program": "VASP 6.6.1 for the supercells and the alignment of the band edges, and our DFT code for the host's permittivities, gap in HSE06 and competing phases, with our own scripts for the search, the relaxations and the size correction", "known_error": "Levels of a 4f shell weren't checked against measurement. In r²SCAN, Eu's lay 1.1 and 2.9 eV nearer the valence band, in two crystals, than an empirical model of spectra puts them. Formation energies were checked only for 8 interstitial 3d metals in Si, and were 0.43 eV (16%) from measured ones on average, and mostly too low.", "formation_energies": "They are VASP's, all raised by 0.03 eV, which is our DFT code's difference from it on single points at a charge of 0, each with its own elements. That is because VASP's PAW files here are lighter."}, "values": {"host_band_gap_in_HSE06_eV": 5.71, "stable_charges": [0, -1], "further_charges_may_be_stable": true, "transition_levels": [{"charges": "0/-1", "above_valence_band_eV": 3.67, "below_conduction_band_eV": 2.04}], "formation_energy_with_fermi_level_at_valence_band_top_eV": {"0": 0.65, "-1": 4.32, "-2": 10.15}, "formation_energy_with_fermi_level_in_mid_gap_eV": 0.65, "growth_for_these_energies": {"favours_the_defect": "most", "chemical_potentials_from_elements_at_0_K_eV": {"Ce": -8.97, "Zr": -9.04}, "in_equilibrium_with": ["the phases into which the crystal would decompose, in its place", "solid CeO₂ from the Materials Project", "solid ZrO₂ from the Materials Project"]}, "unpaired_electrons": {"0": 0, "-1": 1}}, "bader_charges": {"method": "Bader's partition of r²SCAN's density in our DFT code, on VASP's structures and spins, in units of e. They are usually much smaller than formal charges.", "by_the_cell's_charge": {"+2": {"guest": 2.41, "atom_that_it_replaces": 2.69, "nearest_neighbours": [{"element": "O", "count": 6, "mean_charge": -1.31, "in_the_perfect_crystal": -1.36}]}, "0": {"guest": 2.41, "atom_that_it_replaces": 2.69, "nearest_neighbours": [{"element": "O", "count": 7, "mean_charge": -1.31, "in_the_perfect_crystal": -1.36}]}, "−1": {"guest": 2.14, "atom_that_it_replaces": 2.69, "nearest_neighbours": [{"element": "O", "count": 7, "mean_charge": -1.35, "in_the_perfect_crystal": -1.36}]}}}, "second_code": {"method": "Our DFT code repeated the stable states in r²SCAN as single points on VASP's structures and spins, with its own PAW files and its own energies of the elements. It then searched each for a lower electronic state, with the spin free and the atoms held. The structures, the band edges, any change in a larger supercell and any hydrogen-like estimate are taken from the first calculation, so those aren't checked. For a localised carrier only the closed shell at its structure was repeated, since its energy is taken from that.", "levels_above_valence_band": {"(0/−1)": {"VASP_eV": 3.67, "dft_eV": 3.72, "difference_as_percent_of_the_gap": 0.9}}, "formation_energy_from_the_elements_in_mid_gap": {"VASP_eV": 0.68, "dft_eV": 0.72, "difference_as_percent": 5.0}, "search_by_charge": {"+2": "It found no state more than 0.05 eV lower.", "0": "It found no state more than 0.05 eV lower.", "−1": "It found no state more than 0.05 eV lower."}}, "g0w0": {"method": "Our DFT code ran G₀W₀ from r²SCAN, without spin–orbit coupling, on the host's own cell, with a k-mesh of 3×3×3, and on the defect's closed shells, with the supercell's 96 sites and one k-point. A closed shell's quasiparticle gives the level with the atoms held, and our own code corrects that for the cell's size, taking its charge as a point. VASP's energy of the relaxation that follows is added where an electron leaves, and subtracted where one arrives. A level that takes several electrons at once is the mean of its steps. These levels weren't converged in the cell's size or checked against measurements, and a d or f level can depend strongly on the functional from which G₀W₀ starts.", "host's_gap_eV": 6.01, "levels": {"(0/−1)": {"r²SCAN's_level_as_percent_of_HSE06's_gap": 64, "doubt": "Our DFT code warned of this quasiparticle, or it mixes several of r²SCAN's orbitals.", "G₀W₀'s_level_above_its_valence_band_eV": 3.45, "as_percent_of_its_gap": 57, "steps": [{"from_charge": 0, "to_charge": -1, "G₀W₀'s_level_with_the_atoms_held_eV": 4.21, "r²SCAN's_relaxation_energy_eV": 0.73, "change_in_a_larger_supercell_eV": -0.03}]}}}}, "HSE06": {"method": {"name": "HSE06 supercell at one k-point, with the atoms relaxed from where r²SCAN left them after a search in PBEsol, and corrected for its size, with r²SCAN's changes of energy in a larger supercell of 192 atoms", "program": "Our DFT code, after the semilocal runs in VASP 6.6.1, with our own scripts for the search, the relaxations and the size correction", "known_error": "Levels of a 4f shell weren't checked against measurement. In r²SCAN, Eu's lay 1.1 and 2.9 eV nearer the valence band, in two crystals, than an empirical model of spectra puts them."}, "values": {"host_band_gap_eV": 5.74, "stable_charges": [0, -1, -2], "further_charges_may_be_stable": true, "transition_levels": [{"charges": "0/-1", "above_valence_band_eV": 3.47, "below_conduction_band_eV": 2.27}, {"charges": "-1/-2", "above_valence_band_eV": 5.62, "below_conduction_band_eV": 0.11}], "capture_of_a_carrier": {"charge_before": -1, "captures": "hole", "zero_phonon_line_eV": 3.47, "relaxation_energy_eV": 1.0, "mean_phonon_energy_meV": 74, "huang_rhys_factor": 13.5, "classical_barrier_to_nonradiative_capture_eV": 1.52, "emission_peak_if_radiative_eV": 2.46, "emission_width_at_300_K_eV": 0.68}}}, "DD-RSH-CAM": {"method": {"name": "DD-RSH-CAM supercell at one k-point, with the atoms relaxed from where r²SCAN left them after a search in PBEsol, and corrected for its size, with r²SCAN's changes of energy in a larger supercell of 192 atoms", "program": "Our DFT code, after the semilocal runs in VASP 6.6.1, with our own scripts for the search, the relaxations and the size correction", "known_error": "Levels of a 4f shell weren't checked against measurement. In r²SCAN, Eu's lay 1.1 and 2.9 eV nearer the valence band, in two crystals, than an empirical model of spectra puts them."}, "values": {"host_band_gap_eV": 6.72, "stable_charges": [0, -1, -2], "further_charges_may_be_stable": true, "transition_levels": [{"charges": "0/-1", "above_valence_band_eV": 4.21, "below_conduction_band_eV": 2.51}, {"charges": "-1/-2", "above_valence_band_eV": 6.3, "below_conduction_band_eV": 0.42}], "capture_of_a_carrier": {"charge_before": -1, "captures": "hole", "zero_phonon_line_eV": 4.21, "relaxation_energy_eV": 1.18, "mean_phonon_energy_meV": 75, "huang_rhys_factor": 15.6, "classical_barrier_to_nonradiative_capture_eV": 1.95, "emission_peak_if_radiative_eV": 3.03, "emission_width_at_300_K_eV": 0.74}}}}, "formation_energy_from_the_elements_in_mid_gap": {"about": "The guest comes from its element at 0 K, and any atom that it replaces returns to its own, so no compound limits their chemical potentials. The Fermi level is in the middle of HSE06's gap, and each method has its own lowest charge there. The elements have r²SCAN's structures and magnetic orders in each method, but for weak moments and moves worth under 0.05 eV, and any change that r²SCAN found in a larger supercell is added in each. Unless it's noted otherwise, the r²SCAN and rev-vdW-DF2 values are VASP's, shifted by our DFT code's difference from it on single points in r²SCAN. The HSE06 value comes from the same code and supercells as its levels, with no dispersion forces. The rev-vdW-DF2 value comes from single points in VASP on r²SCAN's structures and spins, at each charge within 0.5 eV of the lowest in r²SCAN. HSE06's and rev-vdW-DF2's formation energies haven't been checked against measurements. HSE06's value rests on elemental Ce and Zr, and a hybrid is poorly suited to a metal with partly filled d bands.", "r²SCAN": {"program": "VASP, shifted towards our DFT code", "charge": 0, "energy_eV": 0.72}, "HSE06": {"program": "our DFT code", "charge": 0, "energy_eV": 0.22, "by_charge_with_fermi_level_at_valence_band_top_eV": {"0": 0.22, "−1": 3.69, "−2": 9.31}}, "rev-vdW-DF2": {"program": "VASP, shifted towards our DFT code", "charge": 0, "energy_eV": 0.75}, "agreement": {"on_the_sign": "they agree", "spread_eV": 0.53, "spread_as_percent_of_the_mean_size": 94}}, "explaining_quantities": {"about": "These are for the first supercell, and the charges that came out stable, except those whose energy is only an estimate. Each functional relaxes from the last one's structure, and stops once it's predicted to gain under 8 meV more (16 in r²SCAN, after its first step), so distances may be a few hundredths of an Å off its own minimum, or still the last one's. One k-point can split bonds that should be equal, by as much as 6% for a soft centre in a narrow gap, and so a splitting of that size doesn't show a real distortion. A guest's move off its site may be false too. Orbitals are Kohn–Sham ones at the supercell's one k-point, which misses the band edges, and count from that functional's own valence-band top with no correction for the cell's charge, so they aren't transition levels. The nearest atoms needn't all be bonded.", "host_band_edges_on_r²SCAN's_structure_with_the_mean_potentials_aligned": {"r²SCAN": {"valence_band_top_eV": 0.0, "conduction_band_bottom_eV": 4.57}, "HSE06": {"valence_band_top_eV": -0.73, "conduction_band_bottom_eV": 4.98}}, "host_static_permittivity_in_r²SCAN_principal_values": [20.5, 24.6, 25.8], "r²SCAN": {"moments_and_shares": "within VASP's atomic spheres", "nearest_atoms_of_the_replaced_atom_Å": {"O": [2.04, 2.14, 2.14, 2.15, 2.17, 2.27, 2.27]}, "by_charge": {"+2": {"is_settled": false, "no_atom_moved_in_this_functional": true, "nearest_atoms_Å": {"O": [2.11, 2.15, 2.21, 2.3, 2.32, 2.35, 2.91]}, "guest_off_its_site_Å": 0.15, "largest_move_of_a_host_atom_Å": 0.82, "the_cell's_moment_μB": 0, "highest_filled_orbital": {"eV": -0.1, "percent_on_the_guest": 0}, "lowest_empty_orbital": {"eV": 2.15, "percent_on_the_guest": 97}}, "+1": {"is_settled": false, "nearest_atoms_Å": {"O": [2.12, 2.23, 2.27, 2.29, 2.32, 2.37, 2.37]}, "guest_off_its_site_Å": 0.1, "largest_move_of_a_host_atom_Å": 0.2, "percent_of_the_trapped_carrier_on_the_guest": 1}, "0": {"no_atom_moved_in_this_functional": true, "nearest_atoms_Å": {"O": [2.13, 2.23, 2.26, 2.28, 2.32, 2.36, 2.38]}, "guest_off_its_site_Å": 0.09, "largest_move_of_a_host_atom_Å": 0.17, "the_cell's_moment_μB": 0, "highest_filled_orbital": {"eV": -0.09, "percent_on_the_guest": 0}, "lowest_empty_orbital": {"eV": 2.27, "percent_on_the_guest": 98}}, "-1": {"nearest_atoms_Å": {"O": [2.21, 2.3, 2.36, 2.36, 2.41, 2.43, 2.44]}, "guest_off_its_site_Å": 0.11, "largest_move_of_a_host_atom_Å": 0.27, "the_cell's_moment_μB": 1, "moment_on_the_guest_μB": 0.92, "highest_filled_orbital": {"eV": 3.97, "percent_on_the_guest": 94}, "lowest_empty_orbital": {"eV": 4.59, "percent_on_the_guest": 5}}}}, "HSE06": {"moments_and_shares": "Hirshfeld's and Voronoi's, in our DFT code", "nearest_atoms_of_the_replaced_atom_Å": {"O": [2.04, 2.13, 2.14, 2.15, 2.16, 2.25, 2.26]}, "by_charge": {"+2": {"is_settled": false, "nearest_atoms_Å": {"O": [2.09, 2.13, 2.19, 2.28, 2.31, 2.34, 2.91]}, "guest_off_its_site_Å": 0.16, "largest_move_of_a_host_atom_Å": 0.88, "the_cell's_moment_μB": 0, "highest_filled_orbital": {"eV": -0.11, "percent_on_the_guest": 0}, "lowest_empty_orbital": {"eV": 3.97, "percent_on_the_guest": 90}}, "0": {"nearest_atoms_Å": {"O": [2.1, 2.21, 2.24, 2.25, 2.31, 2.35, 2.37]}, "guest_off_its_site_Å": 0.09, "largest_move_of_a_host_atom_Å": 0.15, "the_cell's_moment_μB": 0, "highest_filled_orbital": {"eV": -0.12, "percent_on_the_guest": 0}, "lowest_empty_orbital": {"eV": 4.23, "percent_on_the_guest": 93}}, "-1": {"nearest_atoms_Å": {"O": [2.21, 2.29, 2.35, 2.36, 2.4, 2.43, 2.44]}, "guest_off_its_site_Å": 0.11, "largest_move_of_a_host_atom_Å": 0.27, "the_cell's_moment_μB": 1, "moment_on_the_guest_μB": 0.98, "highest_filled_orbital": {"eV": 3.3, "percent_on_the_guest": 94}, "lowest_empty_orbital": {"eV": 5.79, "percent_on_the_guest": 1}}, "-2": {"nearest_atoms_Å": {"O": [2.2, 2.3, 2.32, 2.35, 2.46, 2.48, 2.5]}, "guest_off_its_site_Å": 0.22, "largest_move_of_a_host_atom_Å": 0.39, "the_cell's_moment_μB": 2, "moment_on_the_guest_μB": 1.06, "highest_filled_orbital": {"eV": 4.73, "percent_on_the_guest": 5}, "lowest_empty_orbital": {"eV": 5.8, "percent_on_the_guest": 0}}}}, "DD-RSH-CAM": {"moments_and_shares": "Hirshfeld's and Voronoi's, in our DFT code", "nearest_atoms_of_the_replaced_atom_Å": {"O": [2.03, 2.12, 2.12, 2.13, 2.16, 2.25, 2.29]}, "by_charge": {"+2": {"is_settled": false, "nearest_atoms_Å": {"O": [2.1, 2.12, 2.19, 2.26, 2.31, 2.35, 2.85]}, "guest_off_its_site_Å": 0.17, "largest_move_of_a_host_atom_Å": 0.92, "the_cell's_moment_μB": 0, "highest_filled_orbital": {"eV": -0.11, "percent_on_the_guest": 0}, "lowest_empty_orbital": {"eV": 5.9, "percent_on_the_guest": 52}}, "0": {"nearest_atoms_Å": {"O": [2.11, 2.21, 2.22, 2.27, 2.28, 2.35, 2.38]}, "guest_off_its_site_Å": 0.09, "largest_move_of_a_host_atom_Å": 0.15, "the_cell's_moment_μB": 0, "highest_filled_orbital": {"eV": -0.11, "percent_on_the_guest": 0}, "lowest_empty_orbital": {"eV": 6.36, "percent_on_the_guest": 82}}, "-1": {"nearest_atoms_Å": {"O": [2.2, 2.29, 2.36, 2.37, 2.41, 2.45, 2.45]}, "guest_off_its_site_Å": 0.12, "largest_move_of_a_host_atom_Å": 0.29, "the_cell's_moment_μB": 1, "moment_on_the_guest_μB": 0.99, "highest_filled_orbital": {"eV": 2.24, "percent_on_the_guest": 95}, "lowest_empty_orbital": {"eV": 6.78, "percent_on_the_guest": 1}}, "-2": {"nearest_atoms_Å": {"O": [2.2, 2.29, 2.31, 2.37, 2.47, 2.47, 2.5]}, "guest_off_its_site_Å": 0.21, "largest_move_of_a_host_atom_Å": 0.39, "the_cell's_moment_μB": 2, "moment_on_the_guest_μB": 1.05, "highest_filled_orbital": {"eV": 5.15, "percent_on_the_guest": 4}, "lowest_empty_orbital": {"eV": 6.79, "percent_on_the_guest": 0}}}}}, "structure": {"host": {"relaxed_in": "r²SCAN", "relaxed_by": "our DFT code", "cell": {"a": 5.051, "b": 5.078, "c": 5.266, "beta": 90.03}, "sites": [["Hf", "2a", 0.2324, 0, 0.032], ["Zr", "2a", 0.234, 0.501, 0.4687], ["O", "2a", 0.0368, 0.2497, 0.7328], ["O", "2a", 0.0386, 0.7501, 0.7708], ["O", "2a", 0.428, 0.1385, 0.3663], ["O", "2a", 0.4337, 0.6431, 0.1328]], "starting_structure": "an ordered model of a disordered alloy, made by putting other elements into a structure from the Materials Project or the Crystallography Open Database and relaxing it with the learned potential PET-OMat"}, "defect_in_r²SCAN": {"supercell_vectors_Å": [[-0.005, 0.0, 10.532], [10.099, 0.0, 5.265], [-0.002, 10.155, 5.266]], "the_16_nearest_atoms_from_the_guest_by_charge_Å": {"+2, not settled": [["O", 1.75, 0.87, 0.79], ["O", -1.13, -1.25, 1.33], ["O", 1.06, -1.77, -0.8], ["O", -1.31, 1.37, -1.3], ["O", -1.06, 1.36, 1.55], ["O", -1.42, -1.23, -1.41], ["O", 1.53, -1.6, 1.88], ["O", 1.11, 0.92, -2.7], ["O", 0.94, 3.22, -0.75], ["Zr", -2.44, -2.51, 0.18], ["O", -3.34, 0.76, 0.72], ["Hf", -0.02, -2.49, -2.47], ["Hf", -2.46, 0.06, 2.51], ["Zr", -2.39, 2.61, 0.19], ["Hf", -2.37, 0.09, -2.77], ["Zr", 2.69, -2.48, 0.22]], "+1, not settled": [["O", 1.76, 0.82, 0.85], ["O", -1.15, -1.29, 1.41], ["O", 1.01, 0.84, -1.86], ["O", 0.96, -1.94, -0.74], ["O", -1.48, 1.34, -1.19], ["O", -1.12, 1.34, 1.6], ["O", -1.51, -1.28, -1.31], ["O", 1.52, -1.68, 1.96], ["O", 0.92, 3.29, -0.61], ["Hf", -0.21, -2.57, -2.34], ["Hf", -0.08, 2.59, -2.37], ["Zr", -2.43, 2.57, 0.27], ["Zr", -2.49, -2.52, 0.3], ["O", -3.4, 0.72, 0.81], ["Hf", -2.45, 0.04, 2.6], ["Hf", -2.41, 0.06, -2.7]], "0": [["O", 1.78, 0.81, 0.86], ["O", -1.14, -1.29, 1.42], ["O", 0.94, -1.95, -0.65], ["O", 1.0, 0.82, -1.87], ["O", -1.48, 1.35, -1.18], ["O", -1.47, -1.28, -1.34], ["O", -1.12, 1.35, 1.62], ["O", 1.55, -1.69, 1.99], ["O", 0.91, 3.27, -0.59], ["Hf", -0.07, -2.54, -2.38], ["Hf", -0.08, 2.59, -2.36], ["Zr", -2.46, -2.52, 0.28], ["Zr", -2.42, 2.58, 0.29], ["O", -3.4, 0.73, 0.83], ["Hf", -2.44, 0.04, 2.61], ["Hf", -2.41, 0.05, -2.69]], "-1": [["O", 1.84, 0.84, 0.87], ["O", -1.2, -1.33, 1.45], ["O", 0.92, -2.07, -0.67], ["O", 1.02, 0.86, -1.95], ["O", -1.54, 1.37, -1.24], ["O", -1.18, 1.36, 1.64], ["O", -1.52, -1.32, -1.38], ["O", 1.53, -1.7, 1.97], ["O", 0.91, 3.28, -0.61], ["Hf", -0.1, -2.55, -2.38], ["Hf", -0.09, 2.58, -2.38], ["Zr", -2.43, 2.56, 0.26], ["Zr", -2.46, -2.53, 0.27], ["Hf", -2.46, 0.02, 2.59], ["O", -3.42, 0.72, 0.8], ["O", 0.94, 0.76, 3.41]]}}}, "notes": {"on all the methods": ["Charges from +2 to −2 were calculated, in a supercell of 96 atoms whose images lie 10.5 Å apart. There, at one mean-value k-point, away from Γ, VASP relaxed 78 defect structures with PBEsol, and then, with r²SCAN, the best at each charge that the defect held. A relaxation stops, often at its first step in the second functional, once it is predicted to gain under 4 meV more in the first or 8 meV in the second (16 after its first step), and that gain is counted. One that runs out of steps may have up to 50 meV left. The size correction (after Kumagai and Oba) uses a static permittivity of 20 to 26 by axis. Of the structures in PBEsol, 32 began from random distortions, at charges of +2, 0, −1 and −2, and nine of these came to no usable end. Where PBEsol left other forms near the best there, the lowest few were relaxed in r²SCAN too. Last, one in PBEsol began from the best structure of a nearby charge. That stage, with its finds carried to nearby charges, lowered the first supercell's own state by 0.50 eV at +2.", "An electron that might trap itself beside it wasn't sought.", "This Ce has no valence electron left to give once the defect's charge is 0, so at +2 the further holes are on the host's atoms.", "Only the nearest neighbours are listed, so longer bonds may be left out.", "Every value leaves out spin–orbit coupling, which in r²SCAN narrows the host's gap by 0.03 eV (1%).", "The host was relaxed with its symmetry kept. On a coarser k-mesh that both codes took, VASP's gap with the supercell's PAW files differs from our DFT code's in HSE06 by −0.027 eV (−0.5%), and in DD-RSH-CAM by −0.045 eV (−0.7%). The conduction-band bottom is set by our DFT code's gap, so depths below it from VASP's cells would change by as much against VASP's own.", "DD-RSH-CAM's share of exact exchange comes from the electronic permittivity in r²SCAN, and wasn't made self-consistent. Fitted to the screening in the random-phase approximation on r²SCAN's bands, its inverse range is 1.51 Å⁻¹.", "The search can still miss a lower structure. In 91 settled defects of a random sample, twelve further random starting structures at each charge that they held lowered the least energy at some Fermi level by over 0.1 eV in 11, in r²SCAN's first supercell. The median of those falls was 0.4 eV (17% of the gap), and the largest 1.9 eV. Counting unstable charges too, 27 of 424 states fell by over 0.1 eV. This record's values include no such further random structures.", "To scale any error here, 0.1 eV is 1.8% of this crystal's gap in HSE06. The tests and other runs of ours that the methods' notes cite mostly used earlier builds of the programs."], "on r²SCAN": ["Aligned by the mean electrostatic potential, HSE06's valence-band top lies 0.73 eV below r²SCAN's, and its conduction-band bottom 0.41 eV above r²SCAN's, whose gap is 4.57 eV with the supercell's settings. Unless it is said below, a deep level stays put while those edges move, so its depth changes by that edge's shift.", "With r²SCAN, VASP also relaxed the states that are stable or nearly so in a larger supercell, of 192 atoms whose images lie 14.3 Å apart, and corrected them likewise. That changed their energies by −0.01 eV at +2, +0.01 eV at +1 with the hole trapped, −0.01 eV at 0, −0.04 eV at −1 and −0.02 eV at −2. The results include those changes, while the structures and the relaxation that follows a capture are the first cell's. Any other charge takes the change of the nearest one that was repeated without a trapped carrier. Counting from the valence-band top, the first cell alone gave (+2/+1) unsettled at 0.43 eV; (+1/0) at 0.63 eV; (0/−1) at 3.70 eV. Not all of that is settled.", "At a charge of 0, it has 7 O at 2.13 to 2.38 Å, where Zr had 7 O at 2.04 to 2.26 Å. At a charge of −1, with one unpaired electron and 93% of the atoms' spin on one Ce, it has 7 O at 2.21 to 2.44 Å, where Zr had 7 O at 2.04 to 2.26 Å. At a charge of +2, it has 6 O at 2.11 to 2.35 Å, where Zr had 7 O at 2.04 to 2.26 Å (of which 1 O is now 3.06 Å away), and one O atom has moved 0.8 Å away from the defect's site, and two O have formed a bond of 1.52 Å. At a charge of +1 the defect has the localised hole. 67% of its orbital is on one O, with 13% in all on two more O nearby. The first O's 2 bonds to Hf, of 2.04 to 2.15 Å, lengthen by 0.10 Å, and its bond to Zr, of 2.16 Å, lengthens by 0.13 Å.", "These energies put the crystal 19 meV per atom above its competing phases of other formulas, which is within the functional's error, so it is taken as level with them, which narrows the chemical potentials' range or fixes them.", "Of that relaxation, 0.30 eV is the correction for the cell's size, mostly for the ions' polarisation beyond it. The motion and its forces are only those within the cell. By the forces that set off that motion, the phonons' mean energy is 73 meV, and so the Huang–Rhys factor is 12. That makes the band 0.59 eV wide at half its height in the cold, and 0.62 eV at 300 K. The two states' parabolas cross 2.4 eV up, which is the classical barrier to capture without light. Any error in HSE06's gap passes into these energies. Stiff modes rule the phonons' mean energy, so the Huang–Rhys factor is a lower bound. This isn't the light of a transition within Ce's own d or f shells, which wasn't calculated. The hole is taken from its band's edge, though by this method it first traps itself in this crystal, by 0.58 eV, which would lower the zero-phonon line by as much. In our tests of an earlier version of this method in GaN, emission peaks were 0.15 to 0.9 eV too low, or 4 to 26% of its gap.", "Where Ce has a partly filled d or f shell, its levels are less sure, since r²SCAN misplaces such a shell. Spin–orbit coupling is left out, though it is strong in the f shell of Ce.", "At a charge of +2, some of the holes are in a bond between the host's own O atoms. In r²SCAN the lowest such bond that we found in the perfect crystal, calculated likewise, has its own level (+2/0) 0.51 eV above the valence-band top. The defect's state in r²SCAN lies about as low as it would with such holes in such bonds far away, so they are taken as the host's, and that method counts no charge from +2 up. A hole traps itself beside it by 0.61 eV, and in the perfect crystal by 0.58 eV, so the defect hardly binds it, and the energy and levels at a charge of +1 aren't counted. Whether a charge more positive than 0 is stable isn't known, since that turns on an energy that this method can't give.", "These numbers aren't settled, and are only for information. With the Fermi level at the valence-band top, the formation energy came out at −0.42 eV at a charge of +2 and 0.04 eV at +1. A localised carrier's energy is from an orbital of the distorted cell without it, and moves with its band edge from r²SCAN to HSE06. Counted from the valence-band top, the runs put the level (+2/+1) at 0.46 eV and the level (+1/0) at 0.61 eV.", "O₂ is taken as no richer than at 1000 K and 1 bar, and all else is at 0 K. With the Fermi level less than 1.39 eV below the conduction-band bottom its energy is below zero, so it would form until it had pushed the Fermi level back.", "At a charge of −2, where it isn't stable, the last carriers may be the band's own, which only so small a cell holds near the defect. HSE06 often makes so wide a gap too narrow, by a few tenths of an eV or, in the widest, by over 2 eV, so levels may lie further from one edge or both than is given, and one just inside the true gap may be missed. The edges' error also passes into the formation energies of charged states, and of those with a shallow or localised carrier.", "The chemical potentials rest on energies at 0 K in r²SCAN, by our DFT code, of the elements, the host and any competing phases, each relaxed within its symmetry and searched for lower magnetic states in small cells. Those phases were picked from lists of known and predicted crystals by earlier calculations and learned potentials' estimates, so one may have been missed. Unmeasured cells that seem to be only the host with a little of the guest weren't counted.", "The formation energy depends only on the difference between the two chemical potentials, and other pairs may give the same."], "on HSE06": ["Our DFT code then relaxed the perfect cell and five of the defect's structures in HSE06, on the same lattice. The perfect cell's atoms moved by up to 0.02 Å, which gained 0.13 eV, and the defect's structures were given the same moves beforehand. The valence-band top and the gap of 5.74 eV are HSE06's by our DFT code for the crystal's own cell, whose atoms were relaxed likewise, but on a k-mesh and with its symmetry kept. That widened the gap by 0.03 eV.", "The study in r²SCAN has these doubts. At a charge of +2, some of the holes are in a bond between the host's own O atoms. In r²SCAN the lowest such bond that we found in the perfect crystal, calculated likewise, has its own level (+2/0) 0.51 eV above the valence-band top. The defect's state in r²SCAN lies about as low as it would with such holes in such bonds far away, so they are taken as the host's, and that method counts no charge from +2 up. A hole traps itself beside it by 0.61 eV, and in the perfect crystal by 0.58 eV, so the defect hardly binds it, and the energy and levels at a charge of +1 aren't counted. Whether a charge more positive than 0 is stable isn't known, since that turns on an energy that this method can't give. The hybrid started only from its structures, so a level beside a charge of +1 isn't settled here either.", "At a charge of +2, some of the holes are in a bond between the host's own O atoms. In HSE06 the lowest such bond that we found in the perfect crystal, calculated likewise, has its own level (+2/0) 0.65 eV above the valence-band top. The defect's state in HSE06 lies about as low as it would with such holes in such bonds far away, so they are taken as the host's, and that method counts no charge from +2 up. Whether a charge more positive than 0 is stable isn't known.", "At each structure's end our DFT code searched for a lower electronic state, with the net spin free. The atoms were held in that search, so it can miss a state that is lower only once they have moved. For the states that count it found none more than 0.03 eV lower.", "With r²SCAN, VASP also relaxed the states that are stable or nearly so in a larger supercell, of 192 atoms whose images lie 14.3 Å apart, and corrected them likewise. That changed their energies by −0.01 eV at +2, +0.01 eV at +1, −0.01 eV at 0, −0.04 eV at −1 and −0.02 eV at −2. HSE06 wasn't run in that cell, and its energies at those charges are given the same changes. Any other charge takes the change of the nearest one that was repeated without a trapped carrier. Where its own hole is spread and not trapped, that state takes the change of the one without it.", "As the Fermi level rises through the gap, the defect's charge seems to go from +2 to 0, then −1, then −2. (+2/0) isn't settled, and came out 0.66 eV above the valence-band top and 5.08 eV below the conduction-band bottom. It takes more than one electron at once (negative U), and there the charge +1 lies 0.25 eV higher. (0/−1) lies 3.47 eV above the valence-band top and 2.27 eV below the conduction-band bottom. (−1/−2) lies 5.62 eV above the valence-band top and 0.11 eV below the conduction-band bottom.", "That study's energy at a charge of +1 isn't plain r²SCAN's, whose self-interaction tends to spread a carrier. The trapped hole's energy is taken from its orbital, as calculated in the same structure without that carrier. Not all of that study's levels are settled.", "At a charge of −1, with one unpaired electron and 98% of the atoms' spin on one Ce, it has 7 O at 2.21 to 2.44 Å, where Zr had 7 O at 2.03 to 2.26 Å. At a charge of +2, it has 6 O at 2.09 to 2.34 Å, where Zr had 7 O at 2.03 to 2.26 Å (of which 1 O is now 3.11 Å away), and one O atom has moved 0.9 Å away from the defect's site, and two O have formed a bond of 1.46 Å. At a charge of −2, with two unpaired electrons and 78% of the atoms' spin on one Ce and one Zr, it has 7 O at 2.20 to 2.50 Å, where Zr had 7 O at 2.03 to 2.26 Å.", "The defect's own relaxation in HSE06 gained 0.07 eV at +2, 0.02 eV at +1, 0.01 eV at 0, 0.01 eV at −1 and 0.15 eV at −2. With self-interaction taken out, the study in r²SCAN traps a hole 0.61 eV from the valence-band top, at a charge of +1. Methods can differ by half an eV or more on such a carrier, even on one structure.", "At a charge of −1 the defect can capture a hole from the valence-band top, which frees 3.47 eV. The atoms then move, by 1.4 amu^½ Å in mass-weighted distance, and give 1.00 eV to phonons, so the emission peaks at 2.46 eV. Of that relaxation, 0.32 eV is the correction for the cell's size, mostly for the ions' polarisation beyond it. The motion and its forces are only those within the cell. By the forces that set off that motion, the phonons' mean energy is 74 meV, and so the Huang–Rhys factor is 13. That makes the band 0.64 eV wide at half its height in the cold, and 0.68 eV at 300 K. The two states' parabolas cross 1.5 eV up, which is the classical barrier to capture without light. Any error in HSE06's gap passes into these energies. Stiff modes rule the phonons' mean energy, so the Huang–Rhys factor is a lower bound. This isn't the light of a transition within Ce's own d or f shells, which wasn't calculated. This hybrid's light, as it's calculated here, wasn't checked against measurement.", "Where Ce has a partly filled d or f shell, its levels are less sure, since its starting structures and spins come from semilocal functionals, and a hybrid too can misplace such a shell. Spin–orbit coupling is left out, though it is strong in the f shell of Ce. That near the conduction-band bottom, and at so high a charge, (−1/−2) may not lie in the gap at all, given the error of the correction for the cell's size.", "In the study in r²SCAN, the last electron at a charge of −2 is bound hardly more deeply, if at all, than one that traps itself in the perfect crystal, which gains 0.38 eV with its self-interaction avoided. So it may belong or pass to the host, and that charge may not be stable. HSE06 often makes so wide a gap too narrow, by a few tenths of an eV or, in the widest, by over 2 eV, so levels may lie further from one edge or both than is given, and one just inside the true gap may be missed."], "on DD-RSH-CAM": ["Our DFT code then relaxed the perfect cell and five of the defect's structures in DD-RSH-CAM, on the same lattice. The perfect cell's atoms moved by up to 0.06 Å, which gained 0.25 eV, and the defect's structures were given the same moves beforehand. The valence-band top and the gap of 6.72 eV are DD-RSH-CAM's by our DFT code for the crystal's own cell, whose atoms were relaxed likewise, but on a k-mesh and with its symmetry kept. That widened the gap by 0.06 eV. DD-RSH-CAM's share of exact exchange falls from 100% at short range to 20% at long range, which is the inverse of the crystal's electronic permittivity, and is half way between at 0.3 Å. Where a band edge is made of d levels whose shell isn't full, DD-RSH-CAM's gap can be far too wide: by 1 to 3 eV in the monoxides from MnO to NiO (Liu et al., 2020, J. Phys.: Condens. Matter 32, 015502). In our tests it is 0.7 eV too wide in TiO₂, whose shell is empty, and in LiCoO₂, whose cobalt has no moment, it is 6.5 eV where HSE06 gives 4.2.", "The study in r²SCAN has these doubts. At a charge of +2, some of the holes are in a bond between the host's own O atoms. In r²SCAN the lowest such bond that we found in the perfect crystal, calculated likewise, has its own level (+2/0) 0.51 eV above the valence-band top. The defect's state in r²SCAN lies about as low as it would with such holes in such bonds far away, so they are taken as the host's, and that method counts no charge from +2 up. A hole traps itself beside it by 0.61 eV, and in the perfect crystal by 0.58 eV, so the defect hardly binds it, and the energy and levels at a charge of +1 aren't counted. Whether a charge more positive than 0 is stable isn't known, since that turns on an energy that this method can't give. The hybrid started only from its structures, so a level beside a charge of +1 isn't settled here either.", "At a charge of +2, some of the holes are in a bond between the host's own O atoms. In DD-RSH-CAM the lowest such bond that we found in the perfect crystal, calculated likewise, has its own level (+2/0) 1.34 eV above the valence-band top. The defect's state in DD-RSH-CAM lies about as low as it would with such holes in such bonds far away, so they are taken as the host's, and that method counts no charge from +2 up. Whether a charge more positive than 0 is stable isn't known.", "At each structure's end our DFT code searched for a lower electronic state, with the net spin free. The atoms were held in that search, so it can miss a state that is lower only once they have moved. For the states that count it found none more than 0.03 eV lower.", "With r²SCAN, VASP also relaxed the states that are stable or nearly so in a larger supercell, of 192 atoms whose images lie 14.3 Å apart, and corrected them likewise. That changed their energies by −0.01 eV at +2, +0.01 eV at +1, −0.01 eV at 0, −0.04 eV at −1 and −0.02 eV at −2. DD-RSH-CAM wasn't run in that cell, and its energies at those charges are given the same changes. Any other charge takes the change of the nearest one that was repeated without a trapped carrier. Where its own hole is spread and not trapped, that state takes the change of the one without it.", "As the Fermi level rises through the gap, the defect's charge seems to go from +2 to 0, then −1, then −2. (+2/0) isn't settled, and came out 1.32 eV above the valence-band top and 5.40 eV below the conduction-band bottom. It takes more than one electron at once (negative U), and there the charge +1 lies 0.10 eV higher. (0/−1) lies 4.21 eV above the valence-band top and 2.51 eV below the conduction-band bottom. (−1/−2) lies 6.30 eV above the valence-band top and 0.42 eV below the conduction-band bottom.", "That puts (+2/+1) 5.25 eV, (+1/0) 5.10 eV and (0/−1) 2.04 eV below HSE06's conduction-band bottom. That study's energy at a charge of +1 isn't plain r²SCAN's, whose self-interaction tends to spread a carrier. The trapped hole's energy is taken from its orbital, as calculated in the same structure without that carrier. Not all of that study's levels are settled.", "At a charge of 0, it has 7 O at 2.11 to 2.38 Å, where Zr had 7 O at 2.03 to 2.29 Å. At a charge of −1, with one unpaired electron and 98% of the atoms' spin on one Ce, it has 7 O at 2.20 to 2.45 Å, where Zr had 7 O at 2.03 to 2.29 Å. At a charge of +2, it has 6 O at 2.10 to 2.35 Å, where Zr had 7 O at 2.03 to 2.29 Å (of which 1 O is now 3.17 Å away), and one O atom has moved 0.9 Å away from the defect's site, and two O have formed a bond of 1.45 Å. At a charge of −2, with two unpaired electrons and 79% of the atoms' spin on one Ce and one Zr, it has 7 O at 2.20 to 2.50 Å, where Zr had 7 O at 2.03 to 2.29 Å.", "The defect's own relaxation in DD-RSH-CAM gained 0.11 eV at +2, 0.06 eV at +1, 0.02 eV at 0, 0.02 eV at −1 and 0.21 eV at −2. With self-interaction taken out, the study in r²SCAN traps a hole 0.61 eV from the valence-band top, at a charge of +1. Methods can differ by half an eV or more on such a carrier, even on one structure.", "At a charge of −1 the defect can capture a hole from the valence-band top, which frees 4.21 eV. The atoms then move, by 1.6 amu^½ Å in mass-weighted distance, and give 1.18 eV to phonons, so the emission peaks at 3.03 eV. Of that relaxation, 0.33 eV is the correction for the cell's size, mostly for the ions' polarisation beyond it. The motion and its forces are only those within the cell. By the forces that set off that motion, the phonons' mean energy is 75 meV, and so the Huang–Rhys factor is 16. That makes the band 0.70 eV wide at half its height in the cold, and 0.74 eV at 300 K. The two states' parabolas cross 2.0 eV up, which is the classical barrier to capture without light. Any error in DD-RSH-CAM's gap passes into these energies. Stiff modes rule the phonons' mean energy, so the Huang–Rhys factor is a lower bound. This isn't the light of a transition within Ce's own d or f shells, which wasn't calculated. This hybrid's light, as it's calculated here, wasn't checked against measurement.", "Where Ce has a partly filled d or f shell, its levels are less sure, since its starting structures and spins come from semilocal functionals, and a hybrid too can misplace such a shell. Spin–orbit coupling is left out, though it is strong in the f shell of Ce.", "In the study in r²SCAN, the last electron at a charge of −2 is bound hardly more deeply, if at all, than one that traps itself in the perfect crystal, which gains 0.38 eV with its self-interaction avoided. So it may belong or pass to the host, and that charge may not be stable."]}, "run_times": ["HSE06 single point, with a search for lower states, in our DFT code, 2 runs (96 atoms): 412 to 774 s each on 8 vCPUs (AMD EPYC).", "HSE06 relaxation, with a search for lower states, in our DFT code, 6 runs (96 atoms): 505 to 5,153 s each on 8 vCPUs (AMD EPYC, Intel Xeon).", "HSE06 band edges of the host in our DFT code (12 atoms): 17 s on 16 vCPUs (AMD EPYC).", "HSE06 relaxation of the host's own cell in our DFT code (12 atoms): 60 s on 8 vCPUs (Intel Xeon).", "HSE06 band edges of the host in our DFT code (12 atoms): 54 s on 8 vCPUs (Intel Xeon).", "DD-RSH-CAM single point, with a search for lower states, in our DFT code, 2 runs (96 atoms): 1,227 to 1,252 s each on 8 vCPUs (AMD EPYC, Intel Xeon).", "DD-RSH-CAM relaxation, with a search for lower states, in our DFT code, 6 runs (96 atoms): 1,147 to 34,109 s each on 8 vCPUs (AMD EPYC, Intel Xeon).", "DD-RSH-CAM band edges of the host in our DFT code (12 atoms): 31 s on 16 vCPUs (AMD EPYC).", "DD-RSH-CAM relaxation of the host's own cell in our DFT code (12 atoms): 119 s on 8 vCPUs (AMD EPYC).", "DD-RSH-CAM band edges of the host in our DFT code (12 atoms): 67 s on 8 vCPUs (AMD EPYC).", "HSE06 single point of a reference in our DFT code, 2 runs (1 to 2 atoms): 25 to 41 s each on 8 vCPUs (AMD EPYC).", "r²SCAN single point, with a search for lower states, in our DFT code, 5 runs (96 atoms): 56 to 197 s each on 8 vCPUs (AMD EPYC, Intel Xeon).", "r²SCAN single point of a reference in our DFT code, 2 runs (1 to 2 atoms): 3 to 8 s each on 8 vCPUs (AMD EPYC).", "G₀W₀ of the host in our DFT code (12 atoms): 27 s on 16 vCPUs (AMD EPYC).", "G₀W₀ of a doped supercell in our DFT code (96 atoms): 100 s on 16 vCPUs (AMD EPYC)."]}